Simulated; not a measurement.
{"material": "amorphous Ti₁O₁.₄₅N₀.₃₆ on monolayer MoSe₂", "family": "amorphous insulators on monolayer channels", "design": {"channel": "MoSe2", "host": "Ti", "guest": null, "share": 0.3, "nitrogen": 0.2}, "what": "one periodic stack of amorphous Ti₁O₁.₄₅N₀.₃₆ and monolayer MoSe₂, with two interfaces", "formula": "Mo12Ti45H8N18O67Se24", "method": "A stack is periodic, with one perfect trigonal prismatic sheet of 12 formula units between the two faces of a film of the insulator. The film was melted and quenched alone by the learned potential PET-MAD, with every mass set to 25 u, and four hydrogens on each face, which extra anions balance (two H₂O in an oxide). Restraints kept it within 21 Å, the anions apart, and each hydrogen on an anion near its face. That potential, with D3's dispersion, laid the sheet on the film and set the stack's height. Then r²SCAN+rVV10 relaxed its atoms for up to about eight steps at Γ, and r²SCAN at one other k-point lined up the sheet and the film's middle by the potentials at their atoms. The insulator's edges are medians over 6 cells of the glass alone, which PET-MAD quenched and r²SCAN relaxed. They are from PBE0 with 1/ε∞ of exact exchange, in one snapshot of PET-MAD's zero-point and 300 K vibrations. The sheet is cut from the 2H crystal, as r²SCAN+rVV10 relaxes that. Its edges are the free sheet's in HSE06, each moved as spin–orbit coupling moves r²SCAN's. The code is our DFT code, but for the crystal, the spin–orbit shifts and the glass's ε∞, which are VASP's.", "check_against_measurements": {"summary": "This method failed its check, against 20 barriers for holes by photoemission on MoS₂ and WS₂ of one or more layers. A change of insulator was 1.31 eV off (root mean square), where 0.5 was allowed and predicting no change gives 1.28. The values were 1.0 eV off, and the worst, one each of TiO₂ and ZnO, 2.5 eV. Three changes of channel on silica were 0.95 eV off, against 0.57. Six conduction edges by internal photoemission were from 0.4 eV too low to 1.4 eV too high. These figures are from before hydrogen was tethered to the anions in the melt. The channel's gap, which the barrier for electrons subtracts, is unchecked, as are the density, the permittivity and the bonds.", "properties": {}}, "caveats": ["The barriers rest on the dipoles of the film's faces, which the potential and the assumed amount of hydrogen set, and the standard errors leave that out. The potential feels no long-range field, and nothing keeps a film unpolarised. So a stack's barriers are for the film's middle, between faces whose own can differ by 2 eV. An insulator that is grown on a sheet may meet it quite differently, and its screening of the sheet's gap isn't included.", "A stack has a gap if r²SCAN gives it over 0.3 eV at its one k-point. The others are averaged in, and the mean is unsound if they are the majority.", "By our own rule, a cell is partly crystallised if its cations' strongest Bragg peak is over half a perfect crystal's. Glassy ones have 0.15 to 0.4 of it, and some lie between.", "The hybrid's gaps of these glasses can miss those of real films by about 2 eV either way. Silica's is 9.9 eV against a measured 8.9 (Afanas'ev and Stesmans, 2000).", "The quick quench leaves defects in some films, such as molecules of water, or silicon with under four anions."], "this_stack": {"electron_barrier_ev": -0.122, "hole_barrier_ev": 1.759, "r2scan_gap_at_one_k_point_ev": 1.262}, "mean_of_all_stacks": {"electron_barrier_ev": -0.059, "hole_barrier_ev": 1.697, "percent_with_a_gap": 100.0}, "partly_crystallised": false, "strongest_bragg_peak_of_the_cations": 0.215, "closest_pair_across_without_hydrogen": {"atoms": "Se–N", "angstrom": 3.09}, "hydrogens_on_no_anion": 0, "oxygens_with_two_or_more_hydrogens": 1, "quench_ps": 15.0, "structure_from_learned_potential": {"lattice_angstrom": [[11.46, 0.0, 0.0], [-5.73, 9.924, 0.0], [0.0, 0.0, 23.385]], "sites_fractional": [["Mo", 0.1504, 0.663, 0.0725], ["Se", 0.8182, 0.3281, 0.0036], ["Se", 0.8173, 0.3311, 0.1447], ["Mo", 0.3191, 0.9974, 0.0732], ["Se", 0.9836, 0.6632, 0.0016], ["Se", 0.9826, 0.6628, 0.1408], ["Mo", 0.1512, 0.1629, 0.0749], ["Se", 0.8169, 0.8303, 0.0031], ["Se", 0.8182, 0.8296, 0.1448], ["Mo", 0.3188, 0.4992, 0.0751], ["Se", 0.9853, 0.1634, 0.0039], ["Se", 0.9849, 0.1633, 0.1454], ["Mo", 0.4861, 0.8305, 0.0736], ["Se", 0.1507, 0.4951, 0.0037], ["Se", 0.1508, 0.499, 0.1452], ["Mo", 0.4866, 0.3303, 0.0747], ["Se", 0.1522, 0.9982, 0.0028], ["Se", 0.1516, 0.9951, 0.1445], ["Mo", 0.6512, 0.6631, 0.074], ["Se", 0.3191, 0.3325, 0.0062], ["Se", 0.3191, 0.3309, 0.1454], ["Mo", 0.8182, 0.9969, 0.0746], ["Se", 0.4846, 0.6631, 0.0032], ["Se", 0.4863, 0.6654, 0.1453], ["Mo", 0.6513, 0.1631, 0.0743], ["Se", 0.319, 0.8304, 0.0021], ["Se", 0.3177, 0.8286, 0.1424], ["Mo", 0.8161, 0.4954, 0.0725], ["Se", 0.486, 0.1645, 0.003], ["Se", 0.4844, 0.1622, 0.145], ["Mo", 0.9842, 0.8303, 0.073], ["Se", 0.6498, 0.4963, 0.0025], ["Se", 0.6525, 0.4974, 0.145], ["Mo", 0.9844, 0.3297, 0.0748], ["Se", 0.6528, 0.9974, 0.0032], ["Se", 0.6512, 0.9968, 0.1449], ["O", 0.6785, 0.5727, 0.7334], ["O", 0.1913, 0.4922, 0.5735], ["O", 0.2537, 0.1869, 0.7013], ["Ti", 0.3703, 0.4481, 0.4505], ["O", 0.3214, 0.5747, 0.7135], ["Ti", 0.3027, 0.3872, 0.709], ["O", 0.8386, 0.0817, 0.6008], ["N", 0.2816, 0.9007, 0.2773], ["Ti", 0.1956, 0.66, 0.6019], ["Ti", 0.1543, 0.9013, 0.5401], ["Ti", 0.4162, 0.1952, 0.6716], ["O", 0.338, 0.6665, 0.2823], ["N", 0.218, 0.9101, 0.4574], ["O", 0.3558, 0.3791, 0.5302], ["Ti", 0.3019, 0.7996, 0.4527], ["Ti", 0.6076, 0.4972, 0.6542], ["O", 0.8942, 0.8145, 0.7864], ["O", 0.9842, 0.3414, 0.6594], ["Ti", 0.723, 0.2869, 0.8195], ["N", 0.9543, 0.407, 0.4343], ["O", 0.9803, 0.1041, 0.479], ["O", 0.3029, 0.7768, 0.6718], ["O", 0.099, 0.0227, 0.4042], ["Ti", 0.9034, 0.4711, 0.6288], ["Ti", 0.7753, 0.3183, 0.4377], ["Ti", 0.8513, 0.0955, 0.5198], ["Ti", 0.6374, 0.1177, 0.6509], ["O", 0.7872, 0.009, 0.3799], ["Ti", 0.1594, 0.2637, 0.8152], ["O", 0.7457, 0.3921, 0.5145], ["O", 0.3433, 0.5365, 0.3878], ["O", 0.8931, 0.8518, 0.3048], ["N", 0.546, 0.085, 0.5796], ["Ti", 0.5895, 0.2596, 0.5521], ["Ti", 0.7155, 0.7314, 0.775], ["O", 0.2868, 0.2326, 0.8798], ["O", 0.958, 0.0016, 0.701], ["O", 0.8722, 0.2211, 0.2801], ["Ti", 0.2781, 0.2195, 0.5726], ["N", 0.0514, 0.6842, 0.2546], ["Ti", 0.2014, 0.6937, 0.3081], ["N", 0.2598, 0.8231, 0.5625], ["Ti", 0.4574, 0.8952, 0.5662], ["Ti", 0.654, 0.9844, 0.7744], ["O", 0.0686, 0.478, 0.7809], ["O", 0.305, 0.27, 0.4235], ["Ti", 0.939, 0.9939, 0.7819], ["N", 0.766, 0.0904, 0.7099], ["O", 0.0811, 0.5177, 0.3265], ["O", 0.8138, 0.3313, 0.752], ["O", 0.3482, 0.3897, 0.7912], ["O", 0.7252, 0.8987, 0.4997], ["O", 0.3827, 0.1008, 0.3729], ["O", 0.7948, 0.8249, 0.6137], ["O", 0.1948, 0.6287, 0.4754], ["N", 0.058, 0.2541, 0.3607], ["Ti", 0.4814, 0.7486, 0.6821], ["Ti", 0.9209, 0.2578, 0.7337], ["O", 0.9715, 0.2908, 0.5419], ["O", 0.2738, 0.3765, 0.6295], ["O", 0.645, 0.1059, 0.8236], ["O", 0.1319, 0.3555, 0.8716], ["Ti", 0.814, 0.5896, 0.4797], ["O", 0.7422, 0.3027, 0.6287], ["N", 0.4923, 0.0932, 0.6999], ["N", 0.4751, 0.8875, 0.4889], ["Ti", 0.3483, 0.9049, 0.7266], ["O", 0.6839, 0.921, 0.2849], ["O", 0.4789, 0.371, 0.7102], ["O", 0.1022, 0.158, 0.5989], ["O", 0.1329, 0.3083, 0.7354], ["O", 0.7434, 0.1407, 0.4762], ["Ti", 0.9397, 0.7168, 0.3034], ["Ti", 0.7084, 0.0841, 0.3199], ["O", 0.5605, 0.069, 0.2833], ["Ti", 0.3919, 0.5381, 0.5784], ["O", 0.0505, 0.7527, 0.3677], ["O", 0.8075, 0.5729, 0.6301], ["O", 0.1726, 0.3736, 0.4641], ["O", 0.7391, 0.4617, 0.4146], ["Ti", 0.7472, 0.8541, 0.3373], ["N", 0.5883, 0.3402, 0.8277], ["Ti", 0.082, 0.4518, 0.4923], ["O", 0.5978, 0.6121, 0.8267], ["Ti", 0.6848, 0.5711, 0.3727], ["O", 0.6597, 0.8006, 0.7115], ["O", 0.7804, 0.5669, 0.3089], ["N", 0.7188, 0.6353, 0.5285], ["N", 0.5037, 0.3199, 0.6074], ["O", 0.0999, 0.0806, 0.8169], ["N", 0.4839, 0.86, 0.7484], ["O", 0.2122, 0.0913, 0.516], ["O", 0.5743, 0.024, 0.3842], ["N", 0.5191, 0.5867, 0.6391], ["O", 0.7521, 0.9138, 0.8092], ["N", 0.8014, 0.7177, 0.4196], ["Ti", 0.0751, 0.3058, 0.6038], ["O", 0.2251, 0.7578, 0.7769], ["Ti", 0.8683, 0.7352, 0.584], ["Ti", 0.1821, 0.6164, 0.7332], ["O", 0.5848, 0.7858, 0.4079], ["O", 0.2847, 0.0769, 0.6165], ["Ti", 0.0473, 0.4551, 0.8585], ["O", 0.0059, 0.5447, 0.5675], ["N", 0.3383, 0.794, 0.3721], ["O", 0.9485, 0.1752, 0.7974], ["O", 0.7718, 0.2565, 0.364], ["O", 0.5894, 0.9127, 0.634], ["O", 0.6006, 0.6625, 0.3275], ["N", 0.9799, 0.7614, 0.5082], ["Ti", 0.4389, 0.68, 0.3471], ["O", 0.1356, 0.6262, 0.8838], ["O", 0.389, 0.7021, 0.5985], ["Ti", 0.3229, 0.1153, 0.4432], ["Ti", 0.5394, 0.4519, 0.7887], ["Ti", 0.634, 0.9574, 0.4405], ["O", 0.8659, 0.3715, 0.869], ["O", 0.5477, 0.5208, 0.4298], ["Ti", 0.1272, 0.0117, 0.6705], ["Ti", 0.7828, 0.9551, 0.6553], ["O", 0.0657, 0.5944, 0.6703], ["O", 0.1947, 0.9387, 0.7152], ["Ti", 0.1058, 0.1947, 0.4199], ["Ti", 0.0355, 0.8514, 0.4256], ["Ti", 0.4235, 0.988, 0.3368], ["O", 0.4747, 0.1979, 0.4887], ["Ti", 0.9712, 0.3472, 0.3515], ["O", 0.0451, 0.8718, 0.6102], ["O", 0.4651, 0.6182, 0.5053], ["Ti", 0.6457, 0.7123, 0.4757], ["H", 0.9912, 0.5832, 0.2463], ["H", 0.3158, 0.9029, 0.237], ["H", 0.926, 0.1903, 0.2608], ["H", 0.2124, 0.9308, 0.2741], ["H", 0.3036, 0.2856, 0.9147], ["H", 0.5148, 0.2814, 0.8566], ["H", 0.2321, 0.1394, 0.8913], ["H", 0.1728, 0.699, 0.8558]]}, "structure_after_r2scan": {"lattice_angstrom": [[11.46, 0.0, 0.0], [-5.73, 9.924, 0.0], [0.0, 0.0, 23.385]], "sites_fractional": [["Mo", 0.0789, 0.6339, 0.07], ["Se", 0.745, 0.298, 0.9999], ["Se", 0.7466, 0.3008, 0.1422], ["Mo", 0.2469, 0.9676, 0.0713], ["Se", 0.9125, 0.6335, 0.9985], ["Se", 0.9109, 0.633, 0.1403], ["Mo", 0.0791, 0.1328, 0.0717], ["Se", 0.746, 0.8005, 0.9994], ["Se", 0.7466, 0.7997, 0.1418], ["Mo", 0.2472, 0.4694, 0.0713], ["Se", 0.9134, 0.1332, 0.9999], ["Se", 0.9124, 0.133, 0.1423], ["Mo", 0.4145, 0.8005, 0.0704], ["Se", 0.0787, 0.4661, 1.0], ["Se", 0.0791, 0.4681, 0.1419], ["Mo", 0.4146, 0.3008, 0.072], ["Se", 0.0811, 0.9684, 0.9998], ["Se", 0.0789, 0.9656, 0.1425], ["Mo", 0.5797, 0.6333, 0.0705], ["Se", 0.2468, 0.3015, 0.0028], ["Se", 0.2467, 0.3016, 0.1426], ["Mo", 0.7463, 0.9667, 0.0709], ["Se", 0.4134, 0.6338, 0.9992], ["Se", 0.4147, 0.6348, 0.1421], ["Mo", 0.58, 0.1327, 0.0715], ["Se", 0.2475, 0.8023, 0.9999], ["Se", 0.2468, 0.7988, 0.1408], ["Mo", 0.7456, 0.4663, 0.0699], ["Se", 0.4141, 0.134, 0.0006], ["Se", 0.4141, 0.1335, 0.1429], ["Mo", 0.9131, 0.8005, 0.0701], ["Se", 0.5786, 0.466, 0.9993], ["Se", 0.5816, 0.4683, 0.1422], ["Mo", 0.9127, 0.2996, 0.0709], ["Se", 0.5806, 0.9674, 0.9996], ["Se", 0.5798, 0.9659, 0.1426], ["O", 0.696, 0.5793, 0.7338], ["O", 0.2098, 0.5009, 0.574], ["O", 0.2717, 0.1938, 0.6992], ["Ti", 0.3893, 0.4588, 0.4509], ["O", 0.3401, 0.5833, 0.7143], ["Ti", 0.3214, 0.3856, 0.7088], ["O", 0.8522, 0.0918, 0.6024], ["N", 0.2873, 0.9135, 0.2812], ["Ti", 0.2152, 0.6685, 0.6042], ["Ti", 0.1753, 0.9109, 0.5411], ["Ti", 0.4354, 0.1994, 0.6708], ["O", 0.3531, 0.6734, 0.2824], ["N", 0.238, 0.9184, 0.4588], ["O", 0.3737, 0.3851, 0.5311], ["Ti", 0.3211, 0.8067, 0.4509], ["Ti", 0.6265, 0.5027, 0.6549], ["O", 0.9132, 0.82, 0.7871], ["O", 0.0026, 0.3483, 0.6618], ["Ti", 0.7479, 0.2978, 0.8237], ["N", 0.9705, 0.4157, 0.4356], ["O", 0.9965, 0.1135, 0.4802], ["O", 0.3228, 0.7841, 0.6738], ["O", 0.1188, 0.0313, 0.4058], ["Ti", 0.9213, 0.48, 0.631], ["Ti", 0.7915, 0.3252, 0.4383], ["Ti", 0.8664, 0.103, 0.521], ["Ti", 0.6595, 0.1257, 0.652], ["O", 0.8043, 0.0163, 0.3798], ["Ti", 0.1806, 0.2724, 0.8164], ["O", 0.7633, 0.398, 0.5151], ["O", 0.3608, 0.5458, 0.3878], ["O", 0.9091, 0.8582, 0.304], ["N", 0.5714, 0.0937, 0.5797], ["Ti", 0.6074, 0.2659, 0.5518], ["Ti", 0.7339, 0.7402, 0.7755], ["O", 0.3126, 0.2457, 0.879], ["O", 0.9774, 0.0064, 0.7017], ["O", 0.8894, 0.2303, 0.2813], ["Ti", 0.2929, 0.2253, 0.5732], ["N", 0.0677, 0.688, 0.2541], ["Ti", 0.2163, 0.701, 0.3079], ["N", 0.2783, 0.8304, 0.5653], ["Ti", 0.4769, 0.9022, 0.566], ["Ti", 0.6764, 0.997, 0.7769], ["O", 0.0903, 0.4824, 0.7846], ["O", 0.3224, 0.2789, 0.4244], ["Ti", 0.9609, 0.0, 0.7827], ["N", 0.7865, 0.0989, 0.712], ["O", 0.0997, 0.528, 0.3297], ["O", 0.836, 0.3408, 0.756], ["O", 0.3689, 0.3983, 0.7901], ["O", 0.7421, 0.9052, 0.4997], ["O", 0.4037, 0.1111, 0.3742], ["O", 0.8181, 0.8403, 0.6109], ["O", 0.2122, 0.6381, 0.4757], ["N", 0.0746, 0.2619, 0.3622], ["Ti", 0.4998, 0.7558, 0.6825], ["Ti", 0.9432, 0.2672, 0.7369], ["O", 0.9883, 0.2997, 0.5432], ["O", 0.2897, 0.3835, 0.6299], ["O", 0.6665, 0.1159, 0.8266], ["O", 0.1552, 0.3632, 0.8733], ["Ti", 0.8339, 0.5983, 0.4796], ["O", 0.7615, 0.3115, 0.6317], ["N", 0.5123, 0.0997, 0.6999], ["N", 0.4926, 0.8946, 0.4888], ["Ti", 0.3673, 0.9097, 0.7285], ["O", 0.6968, 0.9274, 0.2855], ["O", 0.5002, 0.3734, 0.711], ["O", 0.1168, 0.1642, 0.5996], ["O", 0.1525, 0.3141, 0.7365], ["O", 0.7599, 0.147, 0.4763], ["Ti", 0.9576, 0.7232, 0.3024], ["Ti", 0.7242, 0.0904, 0.3199], ["O", 0.5755, 0.0759, 0.2831], ["Ti", 0.4066, 0.5434, 0.5781], ["O", 0.0681, 0.76, 0.3673], ["O", 0.8266, 0.5821, 0.6306], ["O", 0.1904, 0.3826, 0.4658], ["O", 0.755, 0.4688, 0.4153], ["Ti", 0.7644, 0.8605, 0.3366], ["N", 0.6165, 0.3564, 0.8303], ["Ti", 0.0999, 0.4608, 0.493], ["O", 0.6159, 0.621, 0.8266], ["Ti", 0.7031, 0.5786, 0.3727], ["O", 0.6789, 0.8042, 0.71], ["O", 0.7996, 0.5737, 0.3094], ["N", 0.736, 0.6396, 0.5282], ["N", 0.5226, 0.3258, 0.608], ["O", 0.1244, 0.089, 0.8155], ["N", 0.5086, 0.8699, 0.7483], ["O", 0.2257, 0.0976, 0.5165], ["O", 0.5918, 0.0317, 0.3841], ["N", 0.5362, 0.5899, 0.6387], ["O", 0.7727, 0.9213, 0.8085], ["N", 0.8188, 0.7256, 0.42], ["Ti", 0.0907, 0.3127, 0.6049], ["O", 0.2488, 0.7636, 0.7789], ["Ti", 0.8867, 0.7432, 0.5831], ["Ti", 0.2008, 0.6191, 0.7354], ["O", 0.6029, 0.7926, 0.4082], ["O", 0.3011, 0.0818, 0.6155], ["Ti", 0.0709, 0.4636, 0.8633], ["O", 0.0242, 0.5524, 0.5697], ["N", 0.3588, 0.8038, 0.371], ["O", 0.9701, 0.1817, 0.7994], ["O", 0.7896, 0.2638, 0.3651], ["O", 0.6086, 0.9195, 0.6348], ["O", 0.619, 0.6701, 0.3279], ["N", 0.9999, 0.7697, 0.509], ["Ti", 0.4561, 0.688, 0.346], ["O", 0.163, 0.6374, 0.8842], ["O", 0.4085, 0.7106, 0.5996], ["Ti", 0.3394, 0.1233, 0.4432], ["Ti", 0.56, 0.4601, 0.7891], ["Ti", 0.6541, 0.9656, 0.4393], ["O", 0.8894, 0.3793, 0.8734], ["O", 0.5648, 0.5297, 0.4293], ["Ti", 0.1437, 0.014, 0.6704], ["Ti", 0.8, 0.9609, 0.6557], ["O", 0.0852, 0.6013, 0.6724], ["O", 0.2169, 0.9476, 0.7159], ["Ti", 0.124, 0.2042, 0.4214], ["Ti", 0.0574, 0.8596, 0.426], ["Ti", 0.4401, 0.9968, 0.3358], ["O", 0.4899, 0.2036, 0.4901], ["Ti", 0.9878, 0.3553, 0.3523], ["O", 0.0635, 0.8761, 0.6115], ["O", 0.4809, 0.624, 0.5055], ["Ti", 0.6644, 0.7204, 0.4752], ["H", 0.0111, 0.5892, 0.2417], ["H", 0.3018, 0.9133, 0.2383], ["H", 0.9434, 0.1999, 0.2615], ["H", 0.2187, 0.944, 0.2868], ["H", 0.3049, 0.2803, 0.9164], ["H", 0.5578, 0.3196, 0.8665], ["H", 0.2705, 0.1489, 0.8835], ["H", 0.2026, 0.7075, 0.8548]]}, "definitions": "The barrier for holes is the channel's valence edge less the insulator's, and that for electrons is the insulator's conduction edge less the channel's. By our own rule, the glass's valence edge passes over one filled level for every 20 anions, which in oxides usually puts it 0.2 to 0.7 eV under the highest, and with nitrogen can put it further. Its conduction edge passes over up to as many empty levels that are spread over fewer than ten atoms.", "run_times": ["r²SCAN and HSE06 on the channel in our DFT code, 2 runs (3 to 12 atoms): 10 to 58 s each on 16 vCPUs (AMD EPYC).", "melt, quench and vibrations of the glass with PET-MAD, 6 runs (107 atoms): 2,569 to 3,257 s each on 4 vCPUs (AMD EPYC).", "r²SCAN relaxation of the glass in our DFT code, 6 runs (107 atoms): 249 to 757 s each on 16 vCPUs (AMD EPYC).", "levels of the glass in our DFT code, once with HSE06 and twice with dielectric-dependent PBE0, 6 runs (107 atoms): 299 to 1,063 s each on 16 vCPUs (AMD EPYC, Intel Xeon).", "melt and quench of the film with PET-MAD, 16 runs (138 atoms): 1,024 to 2,272 s each on 4 vCPUs (AMD EPYC, Intel Xeon).", "relaxation of the sheet on the film with PET-MAD and D3, 16 runs (174 atoms): 271 to 830 s each on 4 vCPUs (AMD EPYC, Intel Xeon).", "r²SCAN+rVV10 relaxation of the stack in our DFT code, 16 runs (174 atoms): 95 to 164 s each on 16 vCPUs (AMD EPYC, Intel Xeon)."]}